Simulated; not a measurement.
{"formula": "TlNiTeO6", "space_group": "P4_2nm", "property": "refractive index and optical absorption", "method": {"name": "r²SCAN+U by independent particles, moved to HSE06's gap, without excitons, local fields, phonons or spin–orbit coupling", "program": "dft", "known_error": "We have no test on magnets, and in our tests on 54 other crystals with direct gaps over 1.2 eV, it missed the refractive index measured below the gap by 3% on average."}, "notes": ["HSE06 can hold up moments and open a false gap in a compound that is really a metal, as many with one d electron or a mixed valence are.", "The onsets share the error of HSE06's gap. In our tests on 44 magnetic insulators of 3d metals, HSE06 missed the measured gap, mostly an edge of absorption, by 0.7 eV on average, and was usually too wide.", "The remaining notes are on the crystal's structure and ground state.", "In our tests on oxides of divalent Mn or Ni, the gap in r²SCAN with a U was mostly too narrow, by up to 1.8 eV.", "r²SCAN+U can choose the wrong magnetic order, or give one to a crystal that really has none."], "caution": "Some of these results are doubtful; see the notes after them.", "values": {"refractive_index_at_long_wavelengths": 3.23, "electronic_permittivity": 10.4, "refractive_index_at_589_nm": 1.73, "refractive_index_at_589_nm_by_polarisation": {"across c": 1.48, "along c": 2.17}, "birefringence_at_long_wavelengths": 0.517, "birefringence_at_589_nm": 0.691, "abbe_number": null, "onset_of_direct_absorption_at_1_per_μm_eV": 1.24, "onset_above_band_gap_eV": 0.06, "onset_of_direct_absorption_at_10_per_μm_eV": 1.35, "direct_absorption_at_589_nm_per_μm": 45, "efficiency_of_an_ideal_solar_cell_0.5_μm_thick_by_direct_absorption_percent": 30.8}, "structure": {"cell": {"a": 4.784, "c": 9.376}, "sites": [["Tl", "2a", 0, 0, 0], ["Ni", "2a", 0, 0, 0.3338], ["Te", "2a", 0, 0, 0.667], ["O", "4c", 0.1732, 0.1732, 0.5007], ["O", "4c", 0.1976, 0.1976, 0.812], ["O", "4c", 0.21, 0.21, 0.1768]], "relaxed_in": "r²SCAN+U (U = 2.4 eV on Ni)", "starting_structure": "a calculated one from the Alexandria database"}, "ground_state": {"method": "r²SCAN+U", "program": "dft", "energy_above_hull_meV_per_atom": 120, "magnetic_order": "antiferromagnetic"}, "notes_on_the_results": {"notes": ["Every transition is moved up by 0.95 eV, which makes the least direct gap 1.24 eV, as in HSE06. The band gap in HSE06 is 1.18 eV, and without phonons nothing is absorbed between the two.", "The transition across r²SCAN+U's least direct gap is forbidden or nearly so: its Kane energy 2|p|²/m is under 0.01 eV. The first transition at that point whose mean Kane energy is 1 eV or more lies 2.06 eV higher.", "The polarisations' onsets lie close together: their spread, from where one reaches 1 per μm to where all do, is 0.02 eV.", "Up to 8 eV, the mean ε₂, smoothed by 0.1 eV, has peaks of 27 at 1.5 eV, 3.1 at 5.2 eV and 3.5 at 7.2 eV.", "Light of 589 nm lies above the direct gap, so the index there is the real part of a complex one, which we haven't tested and which can change fast with the wavelength. The mean index doesn't rise from 656 nm to 486, where it is 1.92 and 1.42, so it has no Abbe number.", "Sunlight (AM1.5G) offers 41.1 mA/cm² above the band gap of 1.18 eV, of which a film 500 nm thick on a mirror, with no reflection at its front, absorbs 38.0 by direct transitions. With only the radiative loss of a perfect absorber with that gap, a film's efficiency would be 30.8%. That is as uncertain as the absorption near the edge.", "The shift exceeds the gap that it corrects, so the strength of the absorption near the edge is uncertain. Where that absorption is strong, the index is uncertain too, even at long wavelengths. In a magnet one shift for all transitions is crude, and those within an ion's own shell, which colour many such crystals, are missing. If p, d or f levels of Tl and Te form a band edge, spin–orbit coupling mixes them, which can brighten a weak or forbidden transition, though not one that parity forbids.", "The remaining notes are on the crystal's structure and ground state.", "The ground state's band edges weren't searched for again with spin–orbit coupling, so its gap with that may be too wide."]}, "run_times": {"this_property": ["HSE06 single point with band energies (36 atoms, 3×3×3 k-mesh, bands at 7 k-points, spin-polarised): 2.0 min on 32 vCPUs (Intel Xeon).", "r²SCAN+U single point with independent-particle optics (36 atoms, 256 k-points, 283 bands, k·p interpolation between the k-points, spin-polarised): 6.1 min on 16 vCPUs (Intel Xeon).", "r²SCAN+U single point with independent-particle optics (36 atoms, 256 k-points, 1 k-point for the optics, 61 empty bands, spin-polarised): 53 s on 16 vCPUs (AMD EPYC).", "Together these used 2.9 vCPU-hours."]}}